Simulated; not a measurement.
{"material": "amorphous Y₀.₉Er₀.₁O₁.₅ on 4H-SiC", "family": "amorphous insulators on GaN and silicon carbide", "design": {"channel": "4H-SiC", "host": "Y", "guest": "Er", "share": 0.1, "nitrogen": 0}, "what": "one cell of amorphous Y₀.₉Er₀.₁O₁.₅", "formula": "Er4Y36O60", "method": "Quenched from the melt with the learned potential PET-MAD, which also gave the vibrations, and relaxed with its cell in r²SCAN (our DFT code). The gap with vibrations is from one snapshot, so its difference from the gap at rest is noisy. A gap is at Γ. It passes over one filled level for every 20 anions, and up to as many empty ones that are spread over fewer than ten atoms. The optical permittivity is from r²SCAN in VASP.", "check_against_measurements": {"summary": "Barriers for holes were compared with 18 photoemission values from three groups, mostly of simple oxides on GaN. A change of insulator within one group's values was 0.63 eV off, against 1.03 eV for predicting no change, but among the metal oxides alone it was hardly better than predicting no change. Barriers for electrons failed the same check (1.6 eV off, no better than no change), and oxynitrides, the interface's own dipole and the other properties are unchecked.", "properties": {"barrier for holes": {"bar": "missed, with an error in a change of 0.63 eV, where 0.5 was allowed and predicting no change gives 1.03", "least_change_taken_as_resolved": "0.65 eV"}}, "failed": {"barrier for electrons": "an error in a change of 1.63 eV, against a bar of 0.50 and 1.60 for predicting no change"}}, "known_limit": "Against 12 measured cases on GaN and SiC, ten of this method's conduction edges were within about 0.8 eV, as often high as low. MgO's was about 3 eV too low, and that of an oxide of Al and Ti 1.5 eV too high. So a change in the barrier for electrons between insulators was no better than predicting none. Where our DFT code holds a lanthanide's 4f shell in the core, it uses pslibrary's PAW files with an added f projector. That projector was set by agreement with VASP, so a repeat in VASP isn't wholly independent.", "caveats": ["The learned potential treated Er as Y. DFT has Er with its 4f shell in the core, so the edges leave out any 4f levels.", "By our own rule, a cell is partly crystallised if its cations' strongest Bragg peak is over half a perfect crystal's. Glassy ones have 0.15 to 0.4 of it, and some lie between.", "The hybrid's gaps of these glasses can miss those of real films by about 2 eV either way. Silica's is 9.9 eV against a measured 8.9 (Afanas'ev and Stesmans, 2000), and MgO's barriers on GaN are 2.3 eV for holes and 0.1 for electrons, against a measured 1.2 and 2.8 (Supardan and colleagues, 2019)."], "quench_ps": 13.8, "partly_crystallised": false, "density_g_cm3": 5.353, "optical_permittivity_zz": 3.806, "gap_ev": {"r2scan": 4.172, "hse06": 5.134, "dielectric_dependent_pbe0": 5.98, "dielectric_dependent_pbe0_with_vibrations": 5.845}, "cations": {"Er": {"anions_around": 6.0, "median_bond_angstrom": 2.278}, "Y": {"anions_around": 6.056, "median_bond_angstrom": 2.272}}, "largest_force_left_ev_angstrom": 0.025, "structure_from_learned_potential": {"lattice_angstrom": [[11.529, 0.0, 0.0], [0.0, 11.529, 0.0], [0.0, 0.0, 11.529]], "sites_fractional": [["Er", 0.541, 0.3017, 0.3202], ["Y", 0.2415, 0.1469, 0.2161], ["Er", 0.6911, 0.2604, 0.0138], ["Y", 0.4956, 0.8428, 0.4574], ["Y", 0.5339, 0.494, 0.9097], ["O", 0.7219, 0.3933, 0.308], ["O", 0.5928, 0.8507, 0.1081], ["Y", 0.035, 0.3672, 0.0292], ["O", 0.6089, 0.1431, 0.7145], ["O", 0.7834, 0.5827, 0.4779], ["O", 0.8705, 0.3181, 0.116], ["O", 0.6444, 0.1893, 0.1818], ["O", 0.5974, 0.4089, 0.5042], ["Y", 0.4621, 0.1372, 0.8326], ["O", 0.7825, 0.3353, 0.6665], ["O", 0.8678, 0.8222, 0.2812], ["O", 0.8497, 0.9087, 0.9773], ["O", 0.963, 0.532, 0.2586], ["Y", 0.7928, 0.3945, 0.4905], ["O", 0.9482, 0.3014, 0.4096], ["Y", 0.9604, 0.0649, 0.0275], ["O", 0.1949, 0.2944, 0.4837], ["Er", 0.2449, 0.9196, 0.0161], ["O", 0.9173, 0.7671, 0.56], ["Y", 0.2606, 0.658, 0.4081], ["O", 0.1822, 0.5417, 0.7591], ["Y", 0.909, 0.26, 0.7824], ["Y", 0.7764, 0.9635, 0.3781], ["O", 0.357, 0.026, 0.1247], ["O", 0.6933, 0.448, 0.0121], ["O", 0.8908, 0.6824, 0.7755], ["O", 0.1612, 0.5093, 0.0356], ["O", 0.1173, 0.013, 0.1371], ["Y", 0.1619, 0.1205, 0.7972], ["O", 0.5465, 0.2994, 0.8915], ["Y", 0.7966, 0.5611, 0.8845], ["Y", 0.7371, 0.0119, 0.8237], ["Y", 0.0987, 0.4157, 0.3599], ["O", 0.8166, 0.1585, 0.9237], ["O", 0.3978, 0.5391, 0.0266], ["Y", 0.2632, 0.6289, 0.9185], ["O", 0.3882, 0.7359, 0.7927], ["O", 0.2142, 0.5419, 0.2671], ["O", 0.8915, 0.6513, 0.0438], ["O", 0.9563, 0.0046, 0.4582], ["Y", 0.3189, 0.4283, 0.1605], ["Y", 0.826, 0.2208, 0.2721], ["Y", 0.4299, 0.6158, 0.6471], ["O", 0.1348, 0.7508, 0.0033], ["O", 0.0716, 0.5689, 0.4879], ["Y", 0.5978, 0.0829, 0.5372], ["O", 0.6163, 0.6656, 0.9733], ["O", 0.1464, 0.3134, 0.1921], ["Y", 0.3107, 0.1303, 0.525], ["O", 0.4824, 0.4803, 0.2595], ["O", 0.5775, 0.0331, 0.9455], ["O", 0.3315, 0.7657, 0.5481], ["O", 0.3199, 0.5213, 0.5275], ["O", 0.3201, 0.9996, 0.85], ["Y", 0.7336, 0.7308, 0.6334], ["Y", 0.5971, 0.5694, 0.3883], ["Y", 0.0834, 0.6399, 0.1528], ["O", 0.8944, 0.0562, 0.7175], ["O", 0.3725, 0.7754, 0.0272], ["O", 0.5694, 0.6858, 0.5407], ["O", 0.9228, 0.4224, 0.8806], ["Y", 0.7688, 0.7862, 0.1161], ["Y", 0.5383, 0.0243, 0.1549], ["Y", 0.7934, 0.4976, 0.1689], ["Y", 0.5304, 0.823, 0.9121], ["O", 0.6687, 0.8411, 0.7788], ["O", 0.0616, 0.2099, 0.9345], ["O", 0.0796, 0.9709, 0.9015], ["O", 0.1608, 0.0239, 0.6276], ["O", 0.7353, 0.1552, 0.4281], ["O", 0.1077, 0.7611, 0.311], ["O", 0.1805, 0.0742, 0.3808], ["O", 0.6825, 0.6444, 0.2276], ["O", 0.6495, 0.5382, 0.7549], ["Y", 0.9913, 0.9258, 0.628], ["Y", 0.0461, 0.944, 0.2979], ["Er", 0.4948, 0.6766, 0.1459], ["Y", 0.0455, 0.1735, 0.5112], ["O", 0.686, 0.8983, 0.532], ["O", 0.3925, 0.2593, 0.2089], ["O", 0.4697, 0.1983, 0.4633], ["O", 0.4373, 0.7141, 0.3281], ["O", 0.4238, 0.4515, 0.7436], ["O", 0.5799, 0.9726, 0.3379], ["Y", 0.5938, 0.3563, 0.6854], ["Y", 0.9876, 0.801, 0.8997], ["O", 0.1089, 0.796, 0.7268], ["Y", 0.043, 0.6301, 0.6676], ["Y", 0.9304, 0.6744, 0.3956], ["Y", 0.2894, 0.8765, 0.6917], ["Y", 0.2508, 0.3927, 0.654], ["O", 0.8893, 0.052, 0.2177], ["O", 0.3195, 0.2123, 0.7119], ["O", 0.4248, 0.9835, 0.58], ["O", 0.0715, 0.2567, 0.684]]}, "structure_after_r2scan": {"lattice_angstrom": [[11.269, 0.203, -0.019], [0.203, 11.556, 0.32], [-0.019, 0.32, 11.518]], "sites_fractional": [["Er", 0.5592, 0.2936, 0.3444], ["Y", 0.2434, 0.1382, 0.1981], ["Er", 0.7043, 0.2785, 0.0272], ["Y", 0.4787, 0.849, 0.4187], ["Y", 0.5314, 0.4796, 0.8919], ["O", 0.7329, 0.3901, 0.3158], ["O", 0.643, 0.9068, 0.2299], ["Y", 0.0371, 0.3685, 0.0212], ["O", 0.5974, 0.1303, 0.7425], ["O", 0.7823, 0.5855, 0.4839], ["O", 0.8743, 0.3242, 0.1216], ["O", 0.6401, 0.1969, 0.1838], ["O", 0.6, 0.4107, 0.4969], ["Y", 0.4499, 0.1324, 0.8758], ["O", 0.7583, 0.3279, 0.6717], ["O", 0.8851, 0.8202, 0.2749], ["O", 0.8569, 0.9128, 0.9819], ["O", 0.9676, 0.5302, 0.2635], ["Y", 0.7983, 0.4009, 0.5015], ["O", 0.9487, 0.2962, 0.4174], ["Y", 0.9685, 0.063, 0.0299], ["O", 0.2076, 0.2812, 0.4863], ["Er", 0.2564, 0.919, 0.0073], ["O", 0.9186, 0.764, 0.5539], ["Y", 0.2662, 0.6472, 0.4009], ["O", 0.1796, 0.5283, 0.7576], ["Y", 0.9016, 0.2646, 0.7853], ["Y", 0.7764, 0.9589, 0.3579], ["O", 0.3555, 0.0872, 0.049], ["O", 0.6866, 0.4681, 0.0148], ["O", 0.8874, 0.7045, 0.7781], ["O", 0.1624, 0.5069, 0.0331], ["O", 0.1344, 0.9937, 0.1369], ["Y", 0.1642, 0.1208, 0.7929], ["O", 0.5457, 0.2927, 0.9204], ["Y", 0.79, 0.5891, 0.8946], ["Y", 0.737, 0.0153, 0.844], ["Y", 0.1042, 0.4049, 0.36], ["O", 0.8138, 0.1638, 0.9324], ["O", 0.4048, 0.5413, 0.0161], ["Y", 0.2544, 0.6187, 0.9024], ["O", 0.3831, 0.724, 0.7876], ["O", 0.2222, 0.5286, 0.2646], ["O", 0.9029, 0.6583, 0.0459], ["O", 0.9523, 0.0017, 0.4587], ["Y", 0.3295, 0.4177, 0.1636], ["Y", 0.8351, 0.2196, 0.2845], ["Y", 0.4342, 0.6141, 0.6405], ["O", 0.1543, 0.7495, 0.0017], ["O", 0.0697, 0.5485, 0.4963], ["Y", 0.6046, 0.0438, 0.5796], ["O", 0.6398, 0.717, 0.9961], ["O", 0.1518, 0.3087, 0.184], ["Y", 0.3408, 0.1259, 0.4516], ["O", 0.4944, 0.4695, 0.2486], ["O", 0.5807, 0.9966, 0.9666], ["O", 0.325, 0.7645, 0.5316], ["O", 0.3307, 0.5126, 0.5253], ["O", 0.3396, 0.9719, 0.8359], ["Y", 0.7206, 0.7335, 0.6242], ["Y", 0.5932, 0.5708, 0.3844], ["Y", 0.0878, 0.6385, 0.1514], ["O", 0.8861, 0.054, 0.7212], ["O", 0.4059, 0.8, 0.0419], ["O", 0.5617, 0.6883, 0.5256], ["O", 0.9097, 0.4312, 0.8753], ["Y", 0.7632, 0.8006, 0.1208], ["Y", 0.5272, 0.0426, 0.1559], ["Y", 0.7988, 0.5012, 0.1743], ["Y", 0.5206, 0.8266, 0.8843], ["O", 0.6538, 0.8806, 0.7387], ["O", 0.0603, 0.2102, 0.9329], ["O", 0.0894, 0.9705, 0.903], ["O", 0.1518, 0.0193, 0.6305], ["O", 0.7089, 0.1351, 0.4134], ["O", 0.1141, 0.7485, 0.3111], ["O", 0.1655, 0.0808, 0.3673], ["O", 0.6847, 0.6456, 0.2268], ["O", 0.6354, 0.6017, 0.7679], ["Y", 0.9799, 0.9205, 0.6316], ["Y", 0.054, 0.9373, 0.3024], ["Er", 0.5029, 0.6574, 0.1338], ["Y", 0.0578, 0.1603, 0.5139], ["O", 0.6661, 0.8874, 0.4924], ["O", 0.3839, 0.2483, 0.2738], ["O", 0.4975, 0.2064, 0.5151], ["O", 0.4377, 0.7003, 0.3101], ["O", 0.4363, 0.4409, 0.7333], ["O", 0.4079, 0.0085, 0.3078], ["Y", 0.5622, 0.3115, 0.6591], ["Y", 0.9957, 0.8042, 0.9028], ["O", 0.1119, 0.786, 0.7301], ["Y", 0.0355, 0.6281, 0.669], ["Y", 0.9345, 0.6695, 0.3952], ["Y", 0.2891, 0.8769, 0.6754], ["Y", 0.2481, 0.3827, 0.6501], ["O", 0.9038, 0.0581, 0.2155], ["O", 0.319, 0.2247, 0.7558], ["O", 0.4251, 0.9762, 0.5593], ["O", 0.0645, 0.2569, 0.6813]]}, "run_times": ["r²SCAN and HSE06 on the channel's crystal in our DFT code (8 atoms): 8 s on 16 vCPUs (Intel Xeon).", "melt, quench and vibrations of the glass with PET-MAD, 6 runs (100 atoms): 1,072 to 1,211 s each on 4 vCPUs (Intel Xeon).", "r²SCAN relaxation of the glass in our DFT code, 6 runs (100 atoms): 222 to 445 s each on 16 vCPUs (AMD EPYC, Intel Xeon).", "levels of the glass in our DFT code, once with HSE06 and twice with dielectric-dependent PBE0, 6 runs (100 atoms): 214 to 324 s each on 16 vCPUs (AMD EPYC).", "melt and quench of the insulator on the channel with PET-MAD, 10 runs (275 atoms): 852 to 2,474 s each on 16 vCPUs (AMD EPYC, Intel Xeon).", "r²SCAN relaxation of the stack in our DFT code, 10 runs (371 atoms): 258 to 572 s each on 16 vCPUs (AMD EPYC, Intel Xeon)."]}